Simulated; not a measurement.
{"formula": "MnAu6In", "space_group": "C2/m", "property": "relaxed structure and formation energy", "method": {"name": "r²SCAN", "program": "dft", "known_error": "On magnetic metals in our tests, it missed measured formation enthalpies by 0.08 eV per atom and volumes by 2% on average. Its competing phases and elements may have used any of our builds. Put on one zero, their energies agreed within 0.13 meV per atom in nine of ten, but about one magnetic run in fifty ended in another state."}, "notes": ["A learned potential took the relaxation's first steps, and DFT finished it. No distortion of lower symmetry was looked for, except any that an order of spins or orbitals brings, so the crystal may be unstable against one.", "The values with spin–orbit coupling rest on a further run, with no atom moved and the spins started along c. All the others leave it out.", "The hull is built from a list of measured and predicted phases of these elements, in the same method. Most of those were relaxed by a learned potential and then loosely by DFT, which in a few left the potential's cell as it was.", "In our tests the cohesive energies of 22 transition metals missed by 0.4 eV per atom on average, and a compound carries its elements' errors in proportion.", "The states at the Fermi level are averaged over about 0.1 eV.", "A label such as Au1 counts that element's sites, in the structure's order.", "The formation energy is relative to antiferromagnetic δ-Mn (lower in r²SCAN than its usual form), fcc Au and tetragonal In.", "Our list of phases has no other structure of this formula, so none was compared.", "r²SCAN can give a metal moments that are too large, or that the real one lacks, and can choose the wrong order."], "caution": "Some of these results are doubtful; see the notes after them.", "structure": {"cell": {"a": 9.264, "b": 4.099, "c": 8.283, "beta": 115.75}, "sites": [["Mn", "2a", 0, 0, 0], ["Au", "4i", 0.2424, 0, 0.3658], ["Au", "4i", 0.2571, 0, 0.8827], ["Au", "4i", 0.4976, 0, 0.2447], ["In", "2c", 0, 0, 0.5]], "relaxed_in": "r²SCAN", "before_relaxation": {"source": "a calculated one from the Alexandria database", "space_group": "C2/m", "cell": {"a": 9.309, "b": 4.176, "c": 8.296, "beta": 115.82}, "sites": [["Mn", "2a", 0, 0, 0], ["Au", "4i", 0.2423, 0, 0.365], ["Au", "4i", 0.2559, 0, 0.8825], ["Au", "4i", 0.4983, 0, 0.2437], ["In", "2c", 0, 0, 0.5]]}}, "values": {"formation_energy_eV_per_atom": -0.178, "energy_above_hull_meV_per_atom": 16, "cohesive_energy_eV_per_atom": 3.45, "band_gap_eV": 0.0, "states_at_fermi_level_per_eV_per_atom": 0.32, "unenhanced_sommerfeld_coefficient_mJ_per_K2_per_mol_of_atoms": 0.74, "density_g_per_cm3": 15.85, "volume_Å3_per_atom": 17.7, "magnetic_order": "ferromagnetic", "kind_of_order_is_decided_in_this_method": false, "net_moment_μB_per_formula_unit": 4.41, "formation_energy_with_spin_orbit_eV_per_atom": -0.183, "band_gap_with_spin_orbit_eV": 0.0, "states_at_fermi_level_with_spin_orbit_per_eV_per_atom": 0.33, "dimensions_of_bonding": 3, "is_polar": false, "nearest_neighbours_Å": {"Au–Au": 2.85, "Mn–Au": 2.88, "Au–In": 2.91}, "neighbours": {"Mn": "12 Au (6 at 2.88, 4 at 2.89 and 2 at 2.94 Å) [cuboctahedron]", "Au1": "1 Mn at 2.88 Å, 8 Au at 2.89 to 3.08 Å and 3 In (1 at 2.91 and 2 at 2.97 Å) [cuboctahedron]", "Au2": "8 Au at 2.85 to 2.95 Å, 3 Mn (2 at 2.88 and 1 at 2.94 Å) and 1 In at 3.03 Å [cuboctahedron]", "Au3": "8 Au at 2.85 to 3.08 Å, 2 Mn at 2.89 Å and 2 In at 2.94 Å [cuboctahedron]", "In": "12 Au at 2.91 to 3.03 Å [cuboctahedron]"}, "lowest_mixture_of_other_formulas": [{"formula": "MnAu4", "space_group": "I4/m", "share_of_atoms": 0.625, "formation_energy_eV_per_atom": -0.199, "structure_is_from": "the Materials Project"}, {"formula": "Au10In3", "space_group": "P6_3/m", "share_of_atoms": 0.232, "formation_energy_eV_per_atom": -0.131, "structure_is_from": "the Materials Project"}, {"formula": "AuIn", "space_group": "Cmcm", "share_of_atoms": 0.143, "formation_energy_eV_per_atom": -0.28, "structure_is_from": "our own calculations"}], "energy_above_that_mixture_meV_per_atom": 16}, "notes_on_the_results": {"notes": ["The magnetic order is undecided, since the lowest states are too close to rank with confidence."]}, "run_times": {"relaxation_and_ground_state": ["The learned potential PET-OMat, first guess at the structure, which DFT may not use (8 atoms): 8 s on 4 vCPUs (AMD EPYC).", "r²SCAN single point (8 atoms, 64 k-points, spin-polarised): 13 s on 4 vCPUs (AMD EPYC).", "r²SCAN single point, 13 runs (spin-polarised): from 11 s (8 atoms, 375 k-points, light settings) to 1.7 min (32 atoms, 128 k-points, light settings) on 16 vCPUs (AMD EPYC), summing to 5.4 min.", "r²SCAN relaxation, 5 runs (spin-polarised): from 23 s (8 atoms, 288 k-points, 7 steps) to 80 s (16 atoms, 405 k-points, 6 steps) on 16 vCPUs (AMD EPYC), summing to 3.5 min.", "r²SCAN single point with band energies (8 atoms, 810 k-points, bands at 432 k-points, spin-polarised): 47 s on 16 vCPUs (AMD EPYC).", "r²SCAN single point with density of states (8 atoms, 144 k-points, 1,152-point k-mesh for the density of states, spin-polarised): 14 s on 16 vCPUs (AMD EPYC).", "r²SCAN+SOC single point with density of states (8 atoms, 144 k-points, 1,152-point k-mesh for the density of states): 56 s on 16 vCPUs (AMD EPYC).", "Together these used 2.9 vCPU-hours."]}}